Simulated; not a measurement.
{"material": "Pd(111) on Si₃N₄(10−10) (α-silicon nitride structure)", "family": "metal films on covalent crystals", "design": {"metal": "Pd(111)", "substrate": "alpha-Si3N4(10-10)"}, "interface": "Pd(111) on Si₃N₄(10−10) (α-silicon nitride structure)", "metal_structure": "fcc", "model": "A clean film on a clean face, at 0 K. It is strained to a common cell with at least six of its atoms to a layer, and never to a smaller one or a multiple of that, even where the two lattices match, so it usually meets the face at many different sites. The work of adhesion is the work to part them, or twice the metal's surface energy if that is less. The contact angle follows from it by the Young–Dupré equation.", "method": "r²SCAN+rVV10 with PAW, in the DFT code. The learned potential PET-MAD searched for the face's reconstruction and the film's placing, and DFT relaxed the lowest that it found, with the ceramic's lower half held and the film's outer layers rigid. There is no dipole correction. The search had left different reconstructions on the slab's top and its underside, and the film was laid on each. The first is the top's, and the second is the underside's, copied to the top. The work is counted from the more stable interface, which is the first, to the lower of the two bare slabs and of the two free films. The structures, the distances and the work before the sides relax are that interface's. The ceramic's surface energy is that of a slab with the lower of those two reconstructions on both sides, by r²SCAN+rVV10, with its own PAW datasets and a smooth cutoff centred on 510 eV. Each material's crystal, the ceramic's surface energy and the metal's were calculated once beforehand, and aren't among this design's timed runs. The crystals are from the DFT code, and a surface energy whose method isn't given above is from the DFT code.", "check_against_measurements": {"summary": "This method failed its check. The work of adhesion was compared with published wetting, mostly read at second hand. Nearly all is of liquid drops, whose works were divided by 0.78, the median ratio of the liquids' measured tensions to the calculated surface energies. On 27 pairs, changes were 0.65 J/m² off, where 0.45 was allowed and predicting none gives 0.61, and the values were 0.7 J/m² too high on average, perhaps because the measured faces were oxidised. Changes of metal on one crystal were 0.44 off, against 0.70, and changes of crystal 0.92, against 0.36. The angle was not scored, and the height and the barrier are unchecked. Only six of the listed crystals were compared, and no film of Sb, Bi or a compound.", "properties": {}}, "known_limit": "The work to part is the strained film's, while the metal's surface energy is the unstrained one. The contact angle, the cap on the work of adhesion and any interface energy therefore mix the two, and may be biased where the strain changes the film's area by over 5%, as it does in this cell. The size of that bias wasn't calculated.", "caution": "Some of these results are doubtful; see the notes after them.", "work_of_adhesion_J_per_m2": 2.13, "work_to_part_J_per_m2": 2.13, "work_to_part_before_sides_relax_J_per_m2": 3.48, "work_to_part_by_PET_MAD_J_per_m2": null, "given_back_as_sides_relax_J_per_m2": null, "contact_angle_degrees": null, "metal_surface_energy_J_per_m2": 1.89, "ceramic_surface_energy_mean_of_both_faces_J_per_m2": 2.9, "first_layer_above_highest_ceramic_atom_angstrom": 1.89, "first_layer_to_nearest_ceramic_atom": {"Pd–Si": {"least_angstrom": 2.25, "mean_angstrom": 2.77, "film_atoms": 14, "film_atoms_near_the_least": 5, "near_means_within_angstrom": 0.35}, "Pd–N": {"least_angstrom": 1.99, "mean_angstrom": 2.79, "film_atoms": 14, "film_atoms_near_the_least": 4, "near_means_within_angstrom": 0.35}}, "in_the_top_angstrom_of_a_cell_of_the_bare_face": "5 N and 3 Si, for the reconstruction under the film", "area_angstrom2": 86.9, "film_principal_strains": [0.0163, -0.0684], "angle_as_laid_between_film_shortest_in_plane_bond_and_face_shortest_repeat_degrees": 24.7, "k_mesh": [3, 3, 1], "electron_barrier_with_HSE06_edges_eV": 4.52, "ceramic_HSE06_gap_on_its_mesh_eV": 6.14, "barrier_range_over_the_middle_atoms_eV": 0.55, "barrier_definition": "The bulk's HSE06 conduction edge, lined up on the electrostatic potential at the slab's middle atoms, less the slab's r²SCAN+rVV10 Fermi level. The range is the span of those atoms' line-ups. That span is between single sites of a thin, relaxed slab, and isn't the mean's error. In 173 test designs the innermost atoms alone moved the mean by at most about 0.25 eV.", "crystals": ["Si₃N₄ is indexed in P31c, with a = 7.742 Å, c = 5.614 Å, as DFT relaxed it. It started from the Materials Project's entry mp-2245, which PET-MAD relaxed first."], "structure_relaxed_by_PET_MAD": {"cell_angstrom": [[-7.742, 5.614, 0.0], [-7.742, -5.614, 0.0], [0.0, 0.0, 31.987]], "elements": ["Si", "Si", "Si", "Si", "N", "N", "N", "N", "N", "N", "N", "N", "N", "N", "Si", "Si", "Si", "Si", "Si", "Si", "Si", "Si", "N", "N", "N", "N", "N", "N", "N", "N", "N", "N", "N", "N", "Si", "Si", "Si", "Si", "Si", "Si", "Si", "Si", "N", "N", "N", "N", "N", "N", "N", "N", "N", "N", "Si", "Si", "Si", "Si", "Si", "Si", "Si", "Si", "N", "N", "N", "N", "N", "N", "N", "N", "N", "N", "Si", "Si", "Si", "Si", "Si", "Si", "Si", "Si", "N", "N", "N", "N", "N", "N", "N", "N", "N", "N", "N", "N", "Si", "Si", "Si", "Si", "Si", "Si", "Si", "Si", "N", "N", "N", "N", "N", "N", "N", "N", "N", "N", "Si", "Si", "Si", "Si", "Pd", "Pd", "Pd", "Pd", "Pd", "Pd", "Pd", "Pd", "Pd", "Pd", "Pd", "Pd", "Pd", "Pd", "Pd", "Pd", "Pd", "Pd", "Pd", "Pd", "Pd", "Pd", "Pd", "Pd", "Pd", "Pd", "Pd", "Pd", "Pd", "Pd", "Pd", "Pd", "Pd", "Pd", "Pd", "Pd", "Pd", "Pd", "Pd", "Pd", "Pd", "Pd", "Pd", "Pd", "Pd", "Pd", "Pd", "Pd", "Pd", "Pd", "Pd", "Pd", "Pd", "Pd", "Pd", "Pd"], "positions_angstrom": [[-10.139, -2.974, 6.534], [-10.139, 2.64, 6.534], [-12.058, -1.124, 6.71], [-4.316, -1.124, 6.71], [-6.486, 2.674, 5.5], [-6.486, -2.94, 5.5], [-13.108, 0.078, 5.989], [-5.366, 0.078, 5.989], [-11.666, -2.646, 5.928], [-3.924, -2.646, 5.928], [-9.051, -4.205, 6.053], [-9.051, 1.409, 6.053], [-9.053, -1.675, 6.152], [-9.053, 3.94, 6.152], [-7.848, -2.92, 6.346], [-7.848, 2.694, 6.346], [-9.157, -0.114, 6.854], [-1.415, -0.114, 6.854], [-13.955, 0.022, 7.577], [-6.213, 0.022, 7.577], [-12.969, 1.82, 6.013], [-5.227, 1.82, 6.013], [-10.782, -0.17, 7.486], [-3.04, -0.17, 7.486], [-13.096, -1.355, 8.086], [-5.354, -1.355, 8.086], [-7.843, -0.031, 8.052], [-0.1, -0.031, 8.052], [-7.652, -2.879, 8.14], [-7.652, 2.735, 8.14], [-5.274, 1.491, 8.033], [-13.016, 1.491, 8.033], [-10.386, -3.182, 8.268], [-10.386, 2.432, 8.268], [-3.626, 1.061, 8.594], [-11.368, 1.061, 8.594], [-6.079, 2.876, 8.725], [-6.079, -2.738, 8.725], [-8.972, -2.937, 9.21], [-8.972, 2.677, 9.21], [-8.079, -0.091, 9.775], [-0.337, -0.091, 9.775], [-8.936, -4.313, 10.279], [-8.936, 1.302, 10.279], [-8.95, -1.525, 10.213], [-8.95, 4.09, 10.213], [-3.872, 0.802, 10.279], [-11.614, 0.802, 10.279], [-6.017, 2.644, 10.432], [-6.017, -2.97, 10.432], [-14.308, -0.189, 10.652], [-6.566, -0.189, 10.652], [-5.442, 1.1, 10.974], [-13.184, 1.1, 10.974], [-2.522, 1.1, 11.358], [-10.264, 1.1, 11.358], [-6.393, 3.907, 11.523], [-6.393, -1.707, 11.523], [-9.331, -1.731, 11.9], [-9.327, 3.88, 11.9], [-10.48, -2.998, 12.204], [-10.474, 2.614, 12.204], [-9.956, -0.199, 12.447], [-2.208, -0.206, 12.447], [-7.752, -2.042, 12.538], [-7.749, 3.576, 12.548], [-5.075, 1.314, 12.652], [-12.809, 1.314, 12.66], [-12.86, -1.492, 12.677], [-5.114, -1.502, 12.686], [-4.21, 2.741, 13.146], [-4.189, -2.875, 13.167], [-12.929, -0.074, 13.662], [-5.182, -0.074, 13.658], [-9.998, -0.056, 14.169], [-2.251, -0.079, 14.171], [-7.557, 3.901, 14.242], [-7.549, -1.707, 14.224], [-14.481, -0.174, 14.41], [-6.745, -0.164, 14.38], [-9.196, -1.482, 14.731], [-9.193, 4.12, 14.768], [-11.604, -0.063, 14.77], [-3.856, -0.047, 14.753], [-3.946, 2.78, 14.874], [-11.654, 2.769, 14.902], [-9.187, -4.273, 14.702], [-9.192, 1.348, 14.73], [-6.774, 2.635, 15.141], [-6.768, -2.974, 15.118], [-7.563, 1.091, 15.232], [-7.562, -4.513, 15.236], [-10.017, -2.87, 15.354], [-9.994, 2.741, 15.476], [-5.289, 2.767, 16.048], [-5.28, -2.838, 16.027], [-11.884, -0.068, 16.465], [-4.094, -0.07, 16.459], [-5.147, 1.259, 16.903], [-12.912, 1.256, 16.88], [-13.052, -1.306, 16.936], [-5.287, -1.301, 16.849], [-7.771, -5.1, 16.857], [-7.74, 0.433, 16.839], [-9.799, -3.104, 17.015], [-9.751, 2.422, 17.126], [-10.511, -0.222, 17.477], [-2.697, -0.233, 17.376], [-1.53, 0.981, 17.574], [-9.209, 0.896, 17.602], [-6.254, 0.025, 17.555], [-14.054, 0.089, 17.617], [-9.696, 2.7, 19.254], [-12.399, 3.046, 19.556], [-14.054, 1.059, 19.71], [-7.993, 4.654, 19.549], [-13.519, 5.485, 19.737], [-15.126, 3.451, 19.592], [-16.823, 1.523, 19.781], [-10.756, 5.097, 19.417], [-16.301, 5.804, 19.735], [-17.762, 3.724, 18.586], [-11.79, 7.541, 19.68], [-11.234, 0.509, 19.534], [-20.75, 4.218, 19.393], [-14.655, 7.851, 19.617], [-8.192, 2.99, 21.869], [-10.883, 3.397, 21.788], [-12.518, 1.37, 21.912], [-14.221, -0.642, 21.894], [-11.99, 5.781, 21.932], [-13.658, 3.78, 21.943], [-15.314, 1.789, 22.011], [-9.253, 5.406, 21.934], [-14.813, 6.193, 22.011], [-16.475, 4.166, 21.902], [-18.133, 2.197, 22.002], [-17.581, 6.597, 21.955], [-19.215, 4.552, 21.793], [-13.153, 8.19, 21.925], [-6.676, 3.401, 24.24], [-9.44, 3.802, 24.24], [-11.1, 1.797, 24.24], [-12.759, -0.208, 24.24], [-10.546, 6.208, 24.24], [-12.206, 4.203, 24.24], [-13.865, 2.198, 24.24], [-15.524, 0.192, 24.24], [-13.312, 6.609, 24.24], [-14.971, 4.604, 24.24], [-16.63, 2.599, 24.24], [-16.077, 7.01, 24.24], [-17.736, 5.005, 24.24], [-19.395, 3.0, 24.24], [-9.625, 2.331, 26.487], [-12.39, 2.732, 26.487], [-14.049, 0.727, 26.487], [-7.966, 4.336, 26.487], [-13.496, 5.138, 26.487], [-15.155, 3.133, 26.487], [-16.814, 1.128, 26.487], [-10.731, 4.737, 26.487], [-16.261, 5.539, 26.487], [-17.92, 3.534, 26.487], [-11.837, 7.144, 26.487], [-11.284, 0.326, 26.487], [-20.685, 3.935, 26.487], [-14.602, 7.544, 26.487]]}, "structure_relaxed_by_DFT": {"cell_angstrom": [[-7.742, 5.614, 0.0], [-7.742, -5.614, 0.0], [0.0, 0.0, 31.987]], "elements": ["Si", "Si", "Si", "Si", "N", "N", "N", "N", "N", "N", "N", "N", "N", "N", "Si", "Si", "Si", "Si", "Si", "Si", "Si", "Si", "N", "N", "N", "N", "N", "N", "N", "N", "N", "N", "N", "N", "Si", "Si", "Si", "Si", "Si", "Si", "Si", "Si", "N", "N", "N", "N", "N", "N", "N", "N", "N", "N", "Si", "Si", "Si", "Si", "Si", "Si", "Si", "Si", "N", "N", "N", "N", "N", "N", "N", "N", "N", "N", "Si", "Si", "Si", "Si", "Si", "Si", "Si", "Si", "N", "N", "N", "N", "N", "N", "N", "N", "N", "N", "N", "N", "Si", "Si", "Si", "Si", "Si", "Si", "Si", "Si", "N", "N", "N", "N", "N", "N", "N", "N", "N", "N", "Si", "Si", "Si", "Si", "Pd", "Pd", "Pd", "Pd", "Pd", "Pd", "Pd", "Pd", "Pd", "Pd", "Pd", "Pd", "Pd", "Pd", "Pd", "Pd", "Pd", "Pd", "Pd", "Pd", "Pd", "Pd", "Pd", "Pd", "Pd", "Pd", "Pd", "Pd", "Pd", "Pd", "Pd", "Pd", "Pd", "Pd", "Pd", "Pd", "Pd", "Pd", "Pd", "Pd", "Pd", "Pd", "Pd", "Pd", "Pd", "Pd", "Pd", "Pd", "Pd", "Pd", "Pd", "Pd", "Pd", "Pd", "Pd", "Pd"], "positions_angstrom": [[-10.139, -2.974, 6.534], [-10.139, 2.64, 6.534], [-12.058, -1.124, 6.71], [-4.316, -1.124, 6.71], [-6.486, 2.674, 5.5], [-6.486, -2.94, 5.5], [-13.108, 0.078, 5.989], [-5.366, 0.078, 5.989], [-11.666, -2.646, 5.928], [-3.924, -2.646, 5.928], [-9.051, -4.205, 6.053], [-9.051, 1.409, 6.053], [-9.053, -1.675, 6.152], [-9.053, 3.94, 6.152], [-7.848, -2.92, 6.346], [-7.848, 2.694, 6.346], [-9.157, -0.114, 6.854], [-1.415, -0.114, 6.854], [-13.955, 0.022, 7.577], [-6.213, 0.022, 7.577], [-12.969, 1.82, 6.013], [-5.227, 1.82, 6.013], [-10.782, -0.17, 7.486], [-3.04, -0.17, 7.486], [-13.096, -1.355, 8.086], [-5.354, -1.355, 8.086], [-7.843, -0.031, 8.052], [-0.1, -0.031, 8.052], [-7.652, -2.879, 8.14], [-7.652, 2.735, 8.14], [-5.274, 1.491, 8.033], [-13.016, 1.491, 8.033], [-10.386, -3.182, 8.268], [-10.386, 2.432, 8.268], [-3.626, 1.061, 8.594], [-11.368, 1.061, 8.594], [-6.079, 2.876, 8.725], [-6.079, -2.738, 8.725], [-8.972, -2.937, 9.21], [-8.972, 2.677, 9.21], [-8.079, -0.091, 9.775], [-0.337, -0.091, 9.775], [-8.936, -4.313, 10.279], [-8.936, 1.302, 10.279], [-8.95, -1.525, 10.213], [-8.95, 4.09, 10.213], [-3.872, 0.802, 10.279], [-11.614, 0.802, 10.279], [-6.017, 2.644, 10.432], [-6.017, -2.97, 10.432], [-14.308, -0.189, 10.652], [-6.566, -0.189, 10.652], [-5.442, 1.1, 10.974], [-13.184, 1.1, 10.974], [-2.522, 1.1, 11.358], [-10.264, 1.1, 11.358], [-6.393, 3.907, 11.523], [-6.393, -1.707, 11.523], [-9.334, -1.731, 11.894], [-9.331, 3.878, 11.895], [-10.48, -3.0, 12.208], [-10.474, 2.611, 12.211], [-9.962, -0.201, 12.45], [-2.218, -0.209, 12.45], [-7.755, -2.034, 12.54], [-7.753, 3.582, 12.55], [-5.079, 1.308, 12.656], [-12.814, 1.31, 12.663], [-12.862, -1.497, 12.681], [-5.119, -1.506, 12.694], [-4.213, 2.736, 13.14], [-4.193, -2.881, 13.164], [-12.934, -0.078, 13.657], [-5.185, -0.079, 13.658], [-10.003, -0.062, 14.167], [-2.258, -0.086, 14.17], [-7.563, 3.9, 14.239], [-7.555, -1.707, 14.221], [-14.484, -0.177, 14.41], [-6.746, -0.167, 14.389], [-9.2, -1.482, 14.737], [-9.198, 4.118, 14.776], [-11.611, -0.067, 14.77], [-3.863, -0.054, 14.763], [-3.954, 2.775, 14.876], [-11.664, 2.765, 14.908], [-9.197, -4.274, 14.695], [-9.202, 1.345, 14.735], [-6.783, 2.632, 15.146], [-6.778, -2.975, 15.122], [-7.572, 1.091, 15.219], [-7.571, -4.513, 15.216], [-10.02, -2.872, 15.347], [-10.001, 2.742, 15.474], [-5.295, 2.758, 16.041], [-5.291, -2.849, 16.027], [-11.902, -0.075, 16.456], [-4.103, -0.083, 16.465], [-5.165, 1.245, 16.901], [-12.932, 1.244, 16.886], [-13.07, -1.313, 16.925], [-5.299, -1.314, 16.871], [-7.788, -5.103, 16.836], [-7.761, 0.426, 16.825], [-9.812, -3.116, 17.012], [-9.761, 2.415, 17.134], [-10.542, -0.216, 17.495], [-2.715, -0.238, 17.4], [-1.54, 0.969, 17.562], [-9.22, 0.885, 17.597], [-6.284, 0.019, 17.548], [-14.085, 0.051, 17.599], [-9.698, 2.686, 19.257], [-12.417, 3.03, 19.467], [-14.072, 1.049, 19.684], [-7.981, 4.638, 19.511], [-13.507, 5.458, 19.726], [-15.142, 3.442, 19.586], [-16.824, 1.502, 19.772], [-10.739, 5.071, 19.44], [-16.313, 5.795, 19.724], [-17.79, 3.713, 18.574], [-11.796, 7.513, 19.601], [-11.237, 0.496, 19.498], [-20.752, 4.214, 19.47], [-14.65, 7.824, 19.592], [-8.185, 3.017, 21.822], [-10.884, 3.422, 21.716], [-12.503, 1.389, 21.845], [-14.214, -0.622, 21.874], [-11.983, 5.814, 21.901], [-13.636, 3.787, 21.901], [-15.3, 1.814, 21.966], [-9.245, 5.426, 21.901], [-14.802, 6.218, 21.966], [-16.465, 4.188, 21.887], [-18.133, 2.23, 21.939], [-17.573, 6.631, 21.916], [-19.2, 4.585, 21.787], [-13.139, 8.212, 21.873], [-6.661, 3.406, 24.185], [-9.426, 3.807, 24.185], [-11.085, 1.802, 24.185], [-12.744, -0.203, 24.185], [-10.532, 6.213, 24.185], [-12.191, 4.208, 24.185], [-13.85, 2.203, 24.185], [-15.509, 0.198, 24.185], [-13.297, 6.614, 24.185], [-14.956, 4.609, 24.185], [-16.615, 2.604, 24.185], [-16.062, 7.015, 24.185], [-17.721, 5.01, 24.185], [-19.38, 3.005, 24.185], [-9.61, 2.337, 26.432], [-12.376, 2.738, 26.432], [-14.034, 0.733, 26.432], [-7.951, 4.342, 26.432], [-13.482, 5.144, 26.432], [-15.14, 3.139, 26.432], [-16.8, 1.134, 26.432], [-10.716, 4.743, 26.432], [-16.247, 5.545, 26.432], [-17.906, 3.54, 26.432], [-11.822, 7.149, 26.432], [-11.27, 0.332, 26.432], [-20.671, 3.941, 26.432], [-14.588, 7.55, 26.432]]}, "notes_on_the_results": {"warnings": ["The first layer has been pulled out of shape. For 1 of its 14 Pd, the nearest atom of the film's other layers is 3.60 Å away, against 2.69 Å as it was laid. Parting the film just behind that layer wasn't calculated.", "The film lies on a reconstruction that, when bare, is 0.28 J/m² above the other. The work to part assumes that the face has time to rebuild as it's bared, and would be 2.41 J/m² if it hadn't. A film that is laid cold may stay on the lower reconstruction, where it takes 1.37 J/m² to part.", "The face's reconstructions come from short searches, so the film or the bare face may prefer yet another."], "why_null": "work_to_part_by_PET_MAD_J_per_m2 and given_back_as_sides_relax_J_per_m2 weren't calculated for the slabs that give the work to part. Values of contact_angle_degrees that aren't known to be sound are left out."}, "run_times": ["search of a film's placings with PET-MAD (168 atoms): 169 s on 16 vCPUs (AMD EPYC).", "r²SCAN+rVV10 relaxation of a slab, 5 runs (56 to 168 atoms): 71 to 1,472 s each on 16 vCPUs (AMD EPYC, Intel Xeon).", "r²SCAN+rVV10 single point of a bare slab, 2 runs (112 atoms): 39 to 72 s each on 16 vCPUs (AMD EPYC, Intel Xeon).", "r²SCAN+rVV10 single point of a bare film in the DFT code, 2 runs (56 atoms): 38 to 91 s each on 16 vCPUs (AMD EPYC, Intel Xeon).", "r²SCAN+rVV10 single point of a joined cell, 2 runs (168 atoms): 137 to 484 s each on 16 vCPUs (AMD EPYC, Intel Xeon).", "r²SCAN+rVV10 single point of a crystal (28 atoms): 23 s on 16 vCPUs (Intel Xeon).", "HSE06 single point of a crystal (28 atoms): 81 s on 16 vCPUs (Intel Xeon).", "search of a film's placings with PET-MAD (168 atoms): 153 s on 16 vCPUs (AMD EPYC).", "r²SCAN+rVV10 relaxation of a joined cell (168 atoms): 852 s on 16 vCPUs (Intel Xeon).", "r²SCAN+rVV10 relaxation of a bare slab, 2 runs (112 atoms): 121 to 321 s each on 16 vCPUs (AMD EPYC, Intel Xeon).", "r²SCAN+rVV10 relaxation of a bare film in the DFT code, 2 runs (56 atoms): 218 to 336 s each on 16 vCPUs (Intel Xeon)."]}